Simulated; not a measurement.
{"formula": "Ce2Fe2O3S2", "space_group": "I4/mmm", "property": "relaxed structure and formation energy", "method": {"name": "r²SCAN", "program": "dft", "known_error": "On oxides and halides in our tests, it missed measured formation enthalpies by 0.07 eV per atom and volumes by 1% on average. Its competing phases and elements may have used any of our builds. Put on one zero, their energies agreed within 0.13 meV per atom in nine of ten, but about one magnetic run in fifty ended in another state."}, "notes": ["A learned potential took the relaxation's first steps, and DFT finished it. No distortion of lower symmetry was looked for, except any that an order of spins or orbitals brings, so the crystal may be unstable against one.", "The hull is built from a list of measured and predicted phases of these elements, in the same method. Most of those were relaxed by a learned potential and then loosely by DFT, which in a few left the potential's cell as it was.", "In our tests the cohesive energies of 22 transition metals missed by 0.4 eV per atom on average, and a compound carries its elements' errors in proportion.", "The states at the Fermi level are averaged over about 0.1 eV.", "A label such as O1 counts that element's sites, in the structure's order.", "Our list of phases has no other structure of this formula, so none was compared.", "r²SCAN leaves the 4f electron of trivalent Ce at the Fermi level, which can make an insulator a metal. A partly filled 4f shell has several states in r²SCAN, and a calculation can end in one that is up to 0.1 eV per atom above the lowest.", "Without a U, r²SCAN can turn an insulating oxide or halide with moments into a metal.", "r²SCAN can give a metal moments that are too large, or that the real one lacks, and can choose the wrong order.", "The moment on Ce is the spin alone, without the orbital moment, which opposes the spin and is usually larger.", "r²SCAN puts the magnetic metals Cr, Fe and Co too low in energy beside many of their compounds, so this crystal's energy above the hull may be too high."], "structure": {"cell": {"a": 3.996, "c": 17.335}, "sites": [["Ce", "4e", 0, 0, 0.1792], ["Fe", "4c", 0, 0.5, 0], ["O", "2a", 0, 0, 0], ["O", "4d", 0, 0.5, 0.25], ["S", "4e", 0, 0, 0.4042]], "relaxed_in": "r²SCAN", "before_relaxation": {"source": "a calculated one from the Materials Project", "space_group": "I4/mmm", "cell": {"a": 4.048, "c": 17.89}, "sites": [["Ce", "4e", 0, 0, 0.1826], ["Fe", "4c", 0, 0.5, 0], ["O", "2a", 0, 0, 0], ["O", "4d", 0, 0.5, 0.25], ["S", "4e", 0, 0, 0.4029]]}}, "values": {"formation_energy_eV_per_atom": -2.303, "energy_above_hull_meV_per_atom": 67, "cohesive_energy_eV_per_atom": 5.83, "band_gap_eV": 0.0, "states_at_fermi_level_per_eV_per_atom": 0.67, "unenhanced_sommerfeld_coefficient_mJ_per_K2_per_mol_of_atoms": 1.58, "density_g_per_cm3": 6.05, "volume_Å3_per_atom": 15.38, "magnetic_order": "ferrimagnetic", "kind_of_order_is_decided_in_this_method": true, "net_moment_μB_per_formula_unit": 6.0, "dimensions_of_bonding": 3, "is_polar": false, "nearest_neighbours_Å": {"Fe–O": 2.0, "Ce–O": 2.34, "Fe–S": 2.6}, "neighbours": {"Ce": "5 O (4 at 2.34 and 1 at 3.11 Å) and 4 S at 3.17 Å [1 more S at 3.90 Å]", "Fe": "2 O at 2.00 Å (180° apart), 4 S at 2.60 Å and 4 Fe at 2.83 Å [FeO₂S₄ octahedron, angles 79 to 101°]", "O1": "4 Fe at 2.00 Å and 2 Ce at 3.11 Å", "O2": "4 Ce at 2.34 Å", "S": "4 Fe at 2.60 Å and 4 Ce at 3.17 Å"}, "shortest_distances_of_other_pairs_Å": {"Ce–Fe": 3.69, "Ce–Ce": 3.74}, "lowest_mixture_of_other_formulas": [{"formula": "CeO2", "space_group": "Fm-3m", "share_of_atoms": 0.333, "formation_energy_eV_per_atom": -3.718, "structure_is_from": "the Materials Project"}, {"formula": "FeS", "space_group": "P4/nmm", "share_of_atoms": 0.296, "formation_energy_eV_per_atom": -0.55, "structure_is_from": "the Materials Project"}, {"formula": "Ce3O3S2", "space_group": "Pnma", "share_of_atoms": 0.296, "formation_energy_eV_per_atom": -3.267, "structure_is_from": "the Materials Project"}, {"formula": "Fe", "share_of_atoms": 0.074}], "energy_above_that_mixture_meV_per_atom": 67}, "notes_on_the_results": {"notes": ["Through its 5 O and 4 S, Ce shares faces with 4 Ce and 4 Fe, edges with 4 Ce, and corners with 5 Ce and 8 Fe. Through its 2 O and 4 S, Fe shares faces with 4 Ce and 4 Fe, edges with 2 Fe, and corners with 8 Ce and 2 Fe (Fe–O–Fe 180°).", "The formation energy is relative to fcc Ce, ferromagnetic bcc Fe, O₂ molecules and orthorhombic S₈.", "The relaxed crystal is itself among the listed phases, one from the Materials Project, and the Materials Project or the COD lists a sample in its space group.", "A distortion to a lower symmetry shifts atoms by up to 0.04 Å, which is averaged out in the structure that is given. Before that averaging, half of Ce has 5 O (4 at 2.34 and 1 at 3.16 Å) and half has 5 O (4 at 2.35 and 1 at 3.06 Å)."]}, "run_times": {"relaxation_and_ground_state": ["r²SCAN single point, 12 runs (9 atoms, spin-polarised): from 23 s (64 k-points) to 2.1 min (400 k-points, light settings) on 4 vCPUs (AMD EPYC), summing to 12 min.", "r²SCAN single point, 4 runs (18 atoms, spin-polarised, light settings): from 24 s (196 k-points) to 66 s (200 k-points) on 16 vCPUs (AMD EPYC), summing to 2.8 min.", "r²SCAN relaxation (9 atoms, 243 k-points, spin-polarised, 8 steps): 59 s on 16 vCPUs (AMD EPYC).", "r²SCAN single point, 3 runs (9 atoms, light settings): from 10 s (400 k-points) to 27 s (400 k-points, spin-polarised) on 4 vCPUs (AMD EPYC), summing to 54 s.", "r²SCAN single point, 9 runs (spin-polarised): from 14 s (18 atoms, 196 k-points, light settings) to 1.7 min (18 atoms, 405 k-points) on 16 vCPUs (AMD EPYC), summing to 7.6 min.", "r²SCAN relaxation, 8 runs (18 atoms, spin-polarised): from 59 s (160 k-points, 6 steps) to 3.9 min (150 k-points, 14 steps) on 16 vCPUs (AMD EPYC), summing to 18 min.", "r²SCAN single point with band energies, 2 runs (9 atoms, 675 k-points, spin-polarised): 65 s (bands at 28 k-points) and 78 s (bands at 425 k-points) on 16 vCPUs (AMD EPYC).", "Together these used 9.4 vCPU-hours."]}}